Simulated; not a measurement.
{"formula": "Na6HgCl8", "space_group": "Fm-3m", "property": "band gap under pressure", "method": {"name": "r²SCAN, from cells of slightly less and more volume with the shape and atoms relaxed, at 0 K", "program": "dft", "known_error": "In our tests of r²SCAN on nine mostly stiff crystals without moments, the gap's dE/d ln V was on average 1.0 eV from the measured one and its dE/dP 7 meV per GPa, though a soft crystal's error per GPa can be many times that."}, "notes": ["The slopes leave out spin–orbit coupling, which can change them.", "The remaining notes are on the crystal's structure and ground state.", "The gap of a halide in r²SCAN is typically 25 to 35% too narrow, by our tests."], "caution": "Some of these results are doubtful; see the notes after them.", "structure": {"cell": {"a": 11.231}, "sites": [["Na", "24d", 0, 0.25, 0.25], ["Hg", "4a", 0, 0, 0], ["Cl", "8c", 0.25, 0.25, 0.25], ["Cl", "24e", 0.24, 0, 0]], "relaxed_in": "r²SCAN", "starting_structure": "a calculated one, made by putting other elements into a structure from the Materials Project or the Crystallography Open Database and relaxing it with the learned potential PET-OMat"}, "values": {"gap_slope_with_pressure_meV_per_GPa": -29.8, "gap_slope_with_log_volume_eV": 0.68, "least_direct_gap_slope_with_log_volume_eV": 0.68, "hydrostatic_bulk_modulus_GPa": 22.7}, "ground_state": {"method": "r²SCAN", "program": "dft", "energy_above_hull_meV_per_atom": 3, "band_gap_eV": 3.17, "band_gap_with_spin_orbit_eV": 3.14, "magnetic_order": "none"}, "notes_on_the_results": {"notes": ["With 2% less and more volume (steps of 0.02 in ln V), and the shape and atoms relaxed, the pressure changes by +0.47 and −0.44 GPa, which is a bulk modulus of 22.7 GPa.", "The r²SCAN gap changes by −15 meV when squeezed and by +12 meV when stretched, so dE/d ln V is 0.68 eV and dE/dP is −29.8 meV per GPa.", "The gap stays direct, so the least direct gap has nearly the same slope.", "A slope of under 1 eV in the volume is within the method's error, so even its sign is unsure."]}, "run_times": {"this_property": ["r²SCAN relaxation in a fixed cell, 3 runs (15 atoms, 5×5×5 k-mesh): from 6 s (1 step) to 10 s (3 steps) on 16 vCPUs (Intel Xeon), summing to 24 s.", "r²SCAN single point with band energies, 3 runs (15 atoms, 3×3×3 k-mesh, bands at 8 k-points): 13 to 15 s each on 4 vCPUs (Intel Xeon), summing to 42 s.", "Together these used 9.2 vCPU-minutes."]}}